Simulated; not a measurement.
{"formula": "Pd7Se4", "space_group": "P2_12_12", "property": "pair of antisites", "of": {"defect": "Pd and Se on each other's sites", "charge": 0}, "method": {"name": "r²SCAN supercell, relaxed in a fixed cell", "program": "dft", "known_error": "It wasn't checked against measurement; in our tests larger cells changed it by up to 0.52 eV, and may change it by more where the two atoms aren't neighbours or leave their sites."}, "notes": ["Two nearby atoms of unlike elements, from among Pd and Se, were exchanged in a supercell of 88 atoms that repeats every 12.5 Å, and all atoms were relaxed in the fixed cell.", "An element's sites are numbered in the order in which the structure lists them."], "values": {"energy_to_exchange_two_nearby_atoms_eV": 1.98}, "structure": {"cell": {"a": 7.038, "b": 10.36, "c": 5.3}, "sites": [["Pd", "2a", 0, 0, 0.177], ["Pd", "4c", 0.0865, 0.2263, 0.4935], ["Pd", "4c", 0.1259, 0.6328, 0.8378], ["Pd", "4c", 0.1888, 0.4172, 0.1482], ["Se", "2a", 0, 0, 0.6717], ["Se", "2b", 0, 0.5, 0.4999], ["Se", "4c", 0.1746, 0.7803, 0.1843]], "relaxed_in": "r²SCAN", "starting_structure": "a calculated one from the Materials Project"}, "ground_state": {"method": "r²SCAN", "program": "dft", "energy_above_hull_meV_per_atom": 0, "magnetic_order": "none"}, "notes_on_the_results": {"notes": ["The cheapest pair that stays exchanged is Pd1–Se1 (2.62 Å), whose exchange takes 1.98 eV.", "The mean distance to the atoms that were nearest to each site goes from 2.62 to 2.87 Å with Se on Pd1's site (1 Pd and 3 Se, which end at 2.35 to 3.27 Å) and from 2.60 to 2.64 Å with Pd on Se1's site (1 Se and 5 Pd, which end at 2.35 to 2.84 Å). Those atoms are each site's nearest before the swap, and needn't be so afterwards. The distances that shorten by 0.4 Å or more, to under 3.6 Å, are 2 Pd–Se from 2.96 to 2.49 Å and 1 Se–Se from 3.91 to 3.49 Å. One Se atom moves by 0.6 Å.", "A learned potential (PET-OMat) gave DFT its first guesses. It also pushed the atoms around this pair to look for other minima, and the lowest that it reached in that way led DFT to the form that counts. Also relaxed: Pd1–Se1 (2.68 Å) from a pushed guess, 0.02 eV higher; Pd3–Se3 (2.41 Å), 0.07 eV higher; Pd1–Se1 (2.68 Å) from its first guess, 0.08 eV higher; Pd1–Se3 (2.59 Å), 0.10 eV higher; Pd1–Se1 (2.62 Å) from its first guess, 0.10 eV higher; Pd4–Se1 (2.54 Å), 0.16 eV higher; Pd2–Se1 (2.60 Å), 0.20 eV higher; Pd3–Se1 (3.95 Å), 0.43 eV higher; Pd3–Se1 (4.00 Å), 0.48 eV higher; Pd3–Se1 (4.01 Å), 0.52 eV higher; Pd2–Se3 (2.46 Å), 0.62 eV higher; Pd1–Se2 (3.91 Å), 0.80 eV higher; and 5 more. Part of that comparison is only on the relaxation's coarser k-points. Pd4–Se2 (2.44 Å), Pd3–Se2 (2.43 Å) and Pd4–Se3 (2.46 Å) don't count, since on relaxing one of the two atoms goes back to its own site. But the exchange of Pd4–Se2 (2.44 Å) then leaves another defect, with an atom of Pd 2.3 Å from the nearest Pd site. That takes only about 1.6 eV, on the relaxation's k-points and with no further check, so the crystal may disorder more easily than its swap suggests."]}, "run_times": {"this_property": ["The learned potential PET-OMat, relaxations of a supercell with an antisite pair, 2 runs (88 atoms): 83 s (4 defect positions) and 1.9 min (15 defect positions) on 16 vCPUs.", "r²SCAN relaxation in a fixed cell, 24 runs (88 atoms, 16 k-points): from 3.3 min (5 steps) to 11 min (12 steps) on 16 vCPUs (AMD EPYC), summing to 2.4 h.", "r²SCAN single point, 53 runs: from 83 s (22 atoms, 420 k-points) to 16 min (88 atoms, 105 k-points) on 16 vCPUs, summing to 6.1 h.", "r²SCAN single point (22 atoms, 64 k-points): 71 s on 4 vCPUs (AMD EPYC).", "Together these used 137 vCPU-hours.", "Its runs, timed or not, include those on the perfect crystal."]}}